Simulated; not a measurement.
{"formula": "Mg3Ga2", "space_group": "Immm", "property": "plasma frequency and Fermi velocity", "method": {"name": "r²SCAN", "program": "The DFT code and BoltzTraP2 26.3.1", "known_error": "In our tests on 28 metals, its plasma frequencies missed the measured ones by 13% in the median and were mostly too high, most of all in the magnets Fe and FeSn, at 1.7 and 2.6 times the measured."}, "notes": ["BoltzTraP2 interpolated the bands from 2293 irreducible k-points. The sums over the Fermi surface are at 300 K, without spin–orbit coupling. The plasma frequency is Drude's, unscreened. All electrons are taken to have one mean free path λ, which isn't calculated. Correlations that make electrons heavier are left out."], "values": {"plasma_frequency_eV": 7.14, "rms_fermi_velocity_1e5_m_per_s": 11.6, "resistivity_times_mean_free_path_1e-16_ohm_m2": 11.8, "lowest_plasma_frequency_eV": 5.79, "highest_plasma_frequency_eV": 9.07, "resistivity_times_mean_free_path_along_best_axis_1e-16_ohm_m2": 8.0, "resistivity_times_mean_free_path_along_worst_axis_1e-16_ohm_m2": 16.1}, "structure": {"cell": {"a": 4.371, "b": 5.787, "c": 7.918}, "sites": [["Mg", "2a", 0, 0, 0], ["Mg", "4j", 0.5, 0, 0.3027], ["Ga", "4h", 0, 0.2197, 0.5]], "relaxed_in": "r²SCAN", "starting_structure": "a calculated one from the Alexandria database"}, "ground_state": {"method": "r²SCAN", "program": "dft", "energy_above_hull_meV_per_atom": 35, "magnetic_order": "none"}, "notes_on_the_results": {"notes": ["The plasma frequency is 9.07 eV along b, 6.10 along a and 5.79 along c, with a root mean square of 7.14. On their own k-mesh, these sums have 0.29 states per eV and atom at the Fermi level.", "The resistivity times λ is 8.00 × 10⁻¹⁶ Ω m² along b, 14.8 along a and 16.1 along c, with a harmonic mean of 11.8."]}, "run_times": {"this_property": ["r²SCAN single point with band energies, 5 runs (5 atoms, 576 k-points): from 15 s to 19 s (both of those: bands at 320 k-points) on 4 vCPUs, summing to 87 s.", "r²SCAN single point with band energies, 2 runs (5 atoms, 576 k-points): 9 s (bands at 911 k-points) and 17 s (bands at 2,293 k-points) on 16 vCPUs (Intel Xeon).", "BoltzTraP2, band interpolation and Boltzmann transport, 4 runs (5 atoms, 5 bands): from 8 s (136 irreducible k-points) to 33 s (2,293 irreducible k-points) on 4 vCPUs (AMD EPYC), summing to 63 s.", "Together these used 17 vCPU-minutes."]}}